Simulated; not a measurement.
{"formula": "Cu4SnS4", "space_group": "P2_1/c", "property": "orbital make-up of the electronic states", "method": {"name": "r²SCAN, with Löwdin's projections of the states", "program": "our DFT code", "known_error": "In our tests on 61 crystals, our DFT code and VASP agreed within 0.05 eV on a centre and 1 point on a share nine times in ten, but another choice of orbitals often changes a share by 10 to 60% of itself, and typically moves a centre by 0.1 eV, or by 0.3 for an early metal's d and 0.7 for a metal's p."}, "notes": ["Our DFT code projects the states on free atoms' orbitals, made orthogonal by Löwdin's method, and our own script averages over energy, so counts and shares are approximate.", "A shell's centre is the mean energy of the middle 80% of its filled states, over all its element's atoms, and its marks are the means around their 10% and 90% points. Its count includes its share of the bonds, so a formally empty shell has one too.", "Energies are from the valence-band top, and states are counted down to −12 eV, or −17 for Sn 5s, Sn 5p and S 3p. A shell may have gaps between its marks, so its centre is a mean and needn't be a level. Weight in a distant band can pull a mark far out, and the centre too.", "The shares of the highest filled and the lowest empty state are means over any states that are degenerate with them. Those within 0.3 eV can differ, since a flatter band nearby can outweigh that state.", "The rest of the states lies in shells that aren't named, such as most elements' outer s, or in no orbital, as between the atoms. At the lowest empty state it is so large that the named shells are a poor description. Most metals' empty p shells aren't projected on, so their neighbours' counts and shares take in part of that weight.", "These states are calculated without spin–orbit coupling, which would split Sn 5p.", "The remaining notes are on the crystal's structure and ground state.", "r²SCAN puts Cu's and Ag's filled d levels too high, so such a compound's gap is typically 0.6 to 1.1 eV too narrow, and can close."], "caution": "The crystal's structure or ground state is in some doubt; see the notes after the results.", "values": {"filled_shells": {"Cu 3d": {"electrons_per_atom": 9.7, "centre_eV": -2.28, "lower_mark_eV": -4.2, "upper_mark_eV": -1.1}, "Sn 5s": {"electrons_per_atom": 1.3, "centre_eV": -8.74, "lower_mark_eV": -14.9, "upper_mark_eV": -2.7}, "Sn 5p": {"electrons_per_atom": 1.9, "centre_eV": null, "lower_mark_eV": null, "upper_mark_eV": -1.6}, "S 3p": {"electrons_per_atom": 4.8, "centre_eV": -4.49, "lower_mark_eV": -6.7, "upper_mark_eV": -1.0}}, "shares_within_0.3_eV_of_the_valence_band_top_percent": {"Cu 3d": 51, "S 3p": 44, "Sn 5p": 1, "the rest": 4}, "shares_within_0.3_eV_of_the_conduction_band_bottom_percent": {"S 3p": 36, "Cu 3d": 17, "Sn 5s": 17, "Sn 5p": 1, "the rest": 30}, "shares_of_the_highest_filled_state_percent": {"Cu 3d": 49, "S 3p": 48, "the rest": 2}, "shares_of_the_lowest_empty_state_percent": {"S 3p": 26, "Sn 5s": 19, "Cu 3d": 13, "Sn 5p": 1, "the rest": 42}}, "structure": {"cell": {"a": 9.999, "b": 13.397, "c": 10.16, "beta": 100.74}, "sites": [["Cu", "4e", 0.065, 0.1585, 0.0686], ["Cu", "4e", 0.1705, 0.1439, 0.4241], ["Cu", "4e", 0.1847, 0.6577, 0.1826], ["Cu", "4e", 0.2291, 0.5888, 0.4912], ["Cu", "4e", 0.297, 0.1609, 0.8177], ["Cu", "4e", 0.336, 0.6824, 0.7195], ["Cu", "4e", 0.3846, 0.0533, 0.5368], ["Cu", "4e", 0.4192, 0.6826, 0.9832], ["Sn", "4e", 0.0538, 0.5853, 0.8129], ["Sn", "4e", 0.436, 0.0857, 0.1784], ["S", "4e", -0.006, 0.5899, 0.2438], ["S", "4e", 0.1115, 0.6776, 0.619], ["S", "4e", 0.1347, 0.1807, 0.6284], ["S", "4e", 0.2481, 0.5816, 1.0051], ["S", "4e", 0.2404, 0.0792, 0.9944], ["S", "4e", 0.3609, 0.6744, 0.3683], ["S", "4e", 0.38, 0.1773, 0.3746], ["S", "4e", 0.4849, 0.0832, 0.7497]], "relaxed_in": "r²SCAN", "starting_structure": "a measured one from the Crystallography Open Database"}, "ground_state": {"method": "r²SCAN", "program": "our DFT code", "energy_above_hull_meV_per_atom": 51, "magnetic_order": "none"}, "notes_on_the_results": {"notes": ["Part of Sn 5p lies far down, among the s bands, which pull its lower mark down to −14.3 eV, and can pull its centre too, which comes out at −6.61 eV, so neither is given as a value.", "The remaining notes are on the crystal's structure and ground state.", "The ground state's band edges weren't searched for again with spin–orbit coupling, so its gap with that may be too wide."]}, "run_times": {"this_property": ["Our DFT code, r²SCAN single point with density of states (72 atoms, 48 k-points, 180-point k-mesh for the density of states): 29 min on 16 vCPUs (Intel Xeon)."]}}